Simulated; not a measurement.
{"formula": "La8Ag2Ga", "space_group": "C2/m", "property": "plasma frequency and Fermi velocity", "method": {"name": "r²SCAN", "program": "The DFT code and BoltzTraP2 26.3.1", "known_error": "In our tests on 28 metals, its plasma frequencies missed the measured ones by 13% in the median and were mostly too high, most of all in the magnets Fe and FeSn, at 1.7 and 2.6 times the measured."}, "notes": ["BoltzTraP2 interpolated the bands from 1352 irreducible k-points. The sums over the Fermi surface are at 300 K, without spin–orbit coupling. The plasma frequency is Drude's, unscreened. All electrons are taken to have one mean free path λ, which isn't calculated. Correlations that make electrons heavier are left out."], "values": {"plasma_frequency_eV": 2.38, "rms_fermi_velocity_1e5_m_per_s": 2.75, "resistivity_times_mean_free_path_1e-16_ohm_m2": 25.5, "lowest_plasma_frequency_eV": 2.25, "highest_plasma_frequency_eV": 2.5, "resistivity_times_mean_free_path_along_best_axis_1e-16_ohm_m2": 22.6, "resistivity_times_mean_free_path_along_worst_axis_1e-16_ohm_m2": 28.6}, "structure": {"cell": {"a": 19.037, "b": 5.278, "c": 7.428, "beta": 110.75}, "sites": [["La", "4i", 0.0859, 0, 0.4628], ["La", "4i", 0.1698, 0, 0.9937], ["La", "4i", 0.3058, 0, 0.6708], ["La", "4i", 0.4809, 0, 0.2245], ["Ag", "4i", 0.3273, 0, 0.2804], ["Ga", "2a", 0, 0, 0]], "relaxed_in": "r²SCAN", "starting_structure": "a calculated one from the Alexandria database"}, "ground_state": {"method": "r²SCAN", "program": "dft", "energy_above_hull_meV_per_atom": 20, "magnetic_order": "none"}, "notes_on_the_results": {"notes": ["The plasma frequency is 2.50 eV along b, 2.37 at 18° from [10−1] and 2.25 at 31° from [101], with a root mean square of 2.38. On their own k-mesh, these sums have 0.91 states per eV and atom at the Fermi level.", "The resistivity times λ is 22.6 × 10⁻¹⁶ Ω m² along b, 25.9 at 16° from [10−1] and 28.6 at 33° from [101], with a harmonic mean of 25.5."]}, "run_times": {"this_property": ["r²SCAN single point with band energies, 7 runs (11 atoms, 144 k-points): from 27 s (bands at 70 k-points) to 86 s (bands at 1,352 k-points) on 16 vCPUs (AMD EPYC), summing to 5.8 min.", "BoltzTraP2, band interpolation and Boltzmann transport, 4 runs (11 atoms, 9 bands): from 2 s (176 irreducible k-points) to 8 s (1,352 irreducible k-points) on 4 vCPUs (AMD EPYC), summing to 16 s.", "Together these used 94 vCPU-minutes."]}}